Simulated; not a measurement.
{"formula": "BaMg2PdAl", "space_group": "P4/mmm", "property": "orbital make-up of the electronic states", "method": {"name": "r²SCAN, with Löwdin's projections of the states", "program": "our DFT code", "known_error": "In our tests on 61 crystals, our DFT code and VASP agreed within 0.05 eV on a centre and 1 point on a share nine times in ten, but another choice of orbitals often changes a share by 10 to 60% of itself, and typically moves a centre by 0.1 eV, or by 0.3 for an early metal's d and 0.7 for a metal's p."}, "notes": ["Our DFT code projects the states on free atoms' orbitals, made orthogonal by Löwdin's method, and our own script averages over energy, so counts and shares are approximate.", "A shell's centre is the mean energy of the middle 80% of its filled states, over all its element's atoms, and its marks are the means around their 10% and 90% points. Its count includes its share of the bonds, so a formally empty shell has one too.", "Energies are from the Fermi level, and states are counted down to −12 eV, or −17 for Ba 5p and Al 3p. A shell may have gaps between its marks, so its centre is a mean and needn't be a level. Weight in a distant band can pull a mark far out, and the centre too.", "Densities of states are of both spins, and are converged to about 5%, except beside narrow peaks and in dips. Those at the Fermi level are averaged over about 0.1 eV, so beside a steep edge they take in its tail.", "The rest of the states lies in shells that aren't named, such as most elements' outer s, or in no orbital, as between the atoms. Most metals' empty p shells aren't projected on, so their neighbours' counts and shares take in part of that weight.", "The empty d shell of Ba is projected on for the shares, and not for the counts.", "The d shell of Ba is wide enough to take in part of the neighbours' states, so its weight at the Fermi level can be too high.", "These states are calculated without spin–orbit coupling, which would split Ba 5p.", "The remaining notes are on the crystal's structure and ground state.", "r²SCAN can give a metal moments that are too large, or that the real one lacks, and can choose the wrong order."], "values": {"filled_shells": {"Ba 5p": {"electrons_per_atom": 6.0, "centre_eV": -14.07, "lower_mark_eV": -14.2, "upper_mark_eV": -14.0}, "Pd 4d": {"electrons_per_atom": 9.6, "centre_eV": -3.88, "lower_mark_eV": -4.4, "upper_mark_eV": -3.4}, "Al 3p": {"electrons_per_atom": 2.9, "centre_eV": -2.02, "lower_mark_eV": -4.6, "upper_mark_eV": -0.5}}, "states_at_the_fermi_level_per_eV_per_atom": 0.26, "mean_states_per_eV_per_atom_in_ranges_from_the_fermi_level": {"−1.5 to 0 eV": 0.43, "−0.3 to 0 eV": 0.28, "0 to 0.3 eV": 0.35, "0 to 1.5 eV": 0.41}, "shares_at_the_fermi_level_percent": {"Ba 5d": 35, "Al 3p": 30, "Pd 4d": 9, "the rest": 26}, "states_at_the_fermi_level_per_eV_per_atom_of_its_element": {"Ba 5d": 0.46, "Pd 4d": 0.12, "Al 3p": 0.4}}, "structure": {"cell": {"a": 5.13, "c": 4.894}, "sites": [["Ba", "1a", 0, 0, 0], ["Mg", "2e", 0, 0.5, 0.5], ["Pd", "1d", 0.5, 0.5, 0.5], ["Al", "1c", 0.5, 0.5, 0]], "relaxed_in": "r²SCAN", "starting_structure": "a calculated one from the Alexandria database"}, "ground_state": {"method": "r²SCAN", "program": "our DFT code", "energy_above_hull_meV_per_atom": 68, "magnetic_order": "ferromagnetic"}, "notes_on_the_results": {"notes": ["Within 1.5 eV of the Fermi level the density of states, per eV and atom and averaged over about 0.1 eV, is highest (0.56) at −0.90 eV. Within 1.5 eV of the Fermi level it is lowest (0.22) at −0.05 eV."]}, "run_times": {"this_property": ["Our DFT code, r²SCAN single point with density of states, 2 runs (5 atoms, 7×7×7 k-mesh, 2,366-point k-mesh for the density of states, spin-polarised): 17 to 18 s each on 16 vCPUs (AMD EPYC).", "Of these, the runs added for the analysis of the shells (methods run: r²SCAN) used 4.8 vCPU-minutes.", "Of these, the runs added for the analysis of the Fermi level (methods run: r²SCAN) used 4.5 vCPU-minutes.", "A calculation may also rest on runs that weren't added for it."]}}